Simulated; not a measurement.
{"formula": "ZnSiP", "space_group": "Cm", "property": "relaxed structure and formation energy", "method": {"name": "r²SCAN+rVV10", "program": "dft", "known_error": "On layered crystals in our tests, it missed measured formation enthalpies by 0.08 eV per atom and volumes by 1.9% on average. Its competing phases and elements may have used any of our builds. Put on one zero, their energies agreed within 0.13 meV per atom in nine of ten, but about one magnetic run in fifty ended in another state."}, "notes": ["A learned potential took the relaxation's first steps, and DFT finished it. No distortion of lower symmetry was looked for, except any that an order of spins or orbitals brings, so the crystal may be unstable against one.", "The hull is built from a list of measured and predicted phases of these elements, in the same method. Most of those were relaxed by a learned potential and then loosely by DFT, which in a few left the potential's cell as it was.", "The states at the Fermi level are averaged over about 0.1 eV.", "A label such as Zn1 counts that element's sites, in the structure's order.", "The formation energy is relative to hcp Zn, diamond Si and black P (measured enthalpies usually start from red P or else from white P, which lies higher).", "Our list of phases has no other structure of this formula, so none was compared."], "values": {"formation_energy_eV_per_atom": -0.168, "energy_above_hull_meV_per_atom": 96, "cohesive_energy_eV_per_atom": 3.52, "band_gap_eV": 0.0, "states_at_fermi_level_per_eV_per_atom": 0.03, "unenhanced_sommerfeld_coefficient_mJ_per_K2_per_mol_of_atoms": 0.07, "density_g_per_cm3": 3.66, "volume_Å3_per_atom": 18.84, "magnetic_order": "none", "dimensions_of_bonding": 3, "is_polar": true, "nearest_neighbours_Å": {"Si–P": 2.26, "Zn–P": 2.31}, "neighbours": {"Zn1": "4 P (3 at 2.32 and 1 at 2.88 Å) and 2 Zn at 2.99 Å [ZnP₄, with angles of 89, 116, 118 and 124°]", "Zn2": "4 P (1 at 2.31, 2 at 2.32 and 1 at 2.88 Å) and 2 Zn at 2.99 Å [ZnP₄, with angles of 89, 116, 118 and 123°]", "Si1": "1 P at 2.26 Å and 3 Si (1 at 2.40 and 2 at 2.41 Å)", "Si2": "1 P at 2.28 Å and 3 Si (1 at 2.40 and 2 at 2.41 Å)", "P1": "1 Si at 2.26 Å and 4 Zn (1 at 2.31, 2 at 2.32 and 1 at 2.88 Å)", "P2": "1 Si at 2.28 Å and 4 Zn (3 at 2.32 and 1 at 2.88 Å)"}, "shortest_distances_of_other_pairs_Å": {"Zn–Si": 3.47}, "lowest_mixture_of_other_formulas": [{"formula": "ZnSiP2", "space_group": "I-42d", "share_of_atoms": 0.667, "formation_energy_eV_per_atom": -0.395, "structure_is_from": "the Materials Project"}, {"formula": "Si", "share_of_atoms": 0.167}, {"formula": "Zn", "share_of_atoms": 0.167}], "energy_above_that_mixture_meV_per_atom": 96}, "structure": {"cell": {"a": 6.799, "b": 3.974, "c": 8.455, "beta": 98.24}, "sites": [["Zn", "2a", 0, 0, 0], ["Zn", "2a", 0.4531, 0, 0.7326], ["Si", "2a", 0.0398, 0, 0.4138], ["Si", "2a", 0.6897, 0, 0.322], ["P", "2a", 0.1095, 0, 0.6837], ["P", "2a", 0.6739, 0, 0.0504]], "relaxed_in": "r²SCAN+rVV10", "before_relaxation": {"source": "a calculated one from the Alexandria database", "space_group": "Cm", "cell": {"a": 6.88, "b": 4.02, "c": 8.551, "beta": 98.34}, "sites": [["Zn", "2a", 0, 0, 0], ["Zn", "2a", 0.4522, 0, 0.7224], ["Si", "2a", 0.0391, 0, 0.4074], ["Si", "2a", 0.6891, 0, 0.3171], ["P", "2a", 0.1091, 0, 0.676], ["P", "2a", 0.6733, 0, 0.0465]]}}, "notes_on_the_results": {"notes": ["Through its 4 P, each Zn shares edges with 2 Zn, and corners with 8 Zn (Zn–P–Zn 102 to 118°). That count leaves out Si.", "The strongest bonds, judged by their lengths, form layers, but the longer bonds between those, of which the shortest is Zn–P at 2.88 Å, add up to enough for the network to count as three-dimensional. They wouldn't if all were about 0.1 Å longer, so calling it three-dimensional says little about how firmly the layers hold.", "No lower state came from starting with parallel spins.", "It has no gap, as the valence and conduction bands overlap, by at least 0.21 eV."]}, "run_times": {"relaxation_and_ground_state": ["The learned potential PET-MAD, first guess at the structure, which DFT may not use (6 atoms): 14 s on 4 vCPUs (AMD EPYC).", "r²SCAN+rVV10 single point, 4 runs (6 atoms): from 8 s (288 k-points, light settings) to 20 s (288 k-points, spin-polarised, light settings) on 4 vCPUs (AMD EPYC), summing to 52 s.", "r²SCAN+rVV10 relaxation, 2 runs (6 atoms): 16 s (360 k-points, 9 steps) and 19 s (845 k-points, 6 steps) on 16 vCPUs (AMD EPYC).", "r²SCAN+rVV10 single point with band energies, 2 runs (6 atoms, 400 k-points): 10 s (bands at 574 k-points) and 21 s (bands at 1,771 k-points) on 16 vCPUs (AMD EPYC).", "r²SCAN+rVV10 single point with band energies, 2 runs (6 atoms, 400 k-points): 12 s (bands at 16 k-points) and 13 s (bands at 11 k-points) on 4 vCPUs (AMD EPYC).", "Together these used 24 vCPU-minutes."]}}